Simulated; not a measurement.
{"material": "amorphous ZrO₂ on Ge₇Sn", "family": "amorphous insulators on silicon, germanium and other cubic channels", "design": {"channel": "Ge7Sn", "host": "Zr", "guest": null, "share": 0.1, "nitrogen": 0}, "what": "one periodic stack of amorphous ZrO₂ and Ge₇Sn(001), with two interfaces", "formula": "Sn12Zr43Ge76O102", "method": "A stack is periodic, with two abrupt interfaces on Ge₇Sn(001), and has no native oxide, interlayer, hydrogen or fixed charge. The insulator has just enough extra anions to take the electrons of the faces' cut bonds. The channel is an unstrained, ordered cell of eight atoms, and not a random alloy. The insulator was melted and quenched between the faces by the learned potential PET-MAD, with every mass set to 25 u, under restraints that keep the channel whole, its back bonds free of anions, the anions apart and the film unpolarised. Then r²SCAN relaxed it for up to about eight steps at one k-point, with the channel's inner planes held, and lined up the two sides by the potentials at their atoms. The insulator's edges are medians over 6 cells of the glass alone, which PET-MAD quenched and r²SCAN relaxed. They are from PBE0 with 1/ε∞ of exact exchange, in one snapshot of PET-MAD's zero-point and 300 K vibrations. The channel's edges are HSE06's at r²SCAN's lattice, with the valence edge raised as spin–orbit coupling raises r²SCAN's. The code is our DFT code, but for the channel's lattice and spin–orbit shift and the glass's ε∞, which are VASP's.", "check_against_measurements": {"summary": "This method failed its check, against internal photoemission from one group on 12 channels and photoemission from seven groups on silicon. Between channels, a change in the insulator's conduction edge over the channel's valence edge was 0.68 eV off (root mean square), where 0.5 was allowed and predicting no change gives 0.70. A change of insulator was 0.69 eV off for electrons, against 0.64, and 0.87 for holes, against 0.92. Without silica, both were about twice as far off as predicting no change. Against internal photoemission, the conduction edges of insulators other than silica lay 0.5 eV too low on silicon, on average, and 0.5 eV too high on germanium. Barriers for holes were 0.7 eV too high on average, and Al₂O₃'s and HfO₂'s on silicon 0.9 to 2.3 eV too high. Nine of the alloy channels weren't compared, SiGe among them. The channel's gap, which the barrier for electrons subtracts, is unchecked, as are the density, the permittivity and the bonds.", "properties": {}}, "caveats": ["The potential feels no long-range field, and it sets where the ions near the interface end up, and so the interface's dipole. Melting eight pairs again in r²SCAN moved their mean barriers by up to 0.7 eV, and the standard errors leave that out.", "A stack has a gap if r²SCAN gives it over 0.3 eV at its one k-point. The others are averaged in, and the mean is unsound if they are the majority.", "By our own rule, a cell is partly crystallised if its cations' strongest Bragg peak is over half a perfect crystal's. Glassy ones have 0.15 to 0.4 of it, and some lie between.", "The hybrid's gaps of these glasses can miss those of real films by about 2 eV either way. Silica's is 9.9 eV against a measured 8.9 (Afanas'ev and Stesmans, 2000)."], "caution": "Some of these results are doubtful; see the notes after them.", "this_stack": {"electron_barrier_ev": 2.456, "hole_barrier_ev": 2.972, "r2scan_gap_at_one_k_point_ev": 0.557}, "mean_of_all_stacks": {"electron_barrier_ev": 2.315, "hole_barrier_ev": 3.113, "percent_with_a_gap": 90.0}, "partly_crystallised": false, "strongest_bragg_peak_of_the_cations": 0.222, "mean_atom_of_the_channel_faces": {"bonds_to_insulator_anions": 2.0, "bonds_to_insulator_cations": 0.0, "bonds_along_the_face": 0.0, "share_with_under_four_bonds": 0.0}, "largest_force_left_ev_angstrom": 0.27, "quench_ps": 13.8, "structure_from_learned_potential": {"lattice_angstrom": [[11.592, 0.0, 0.0], [0.0, 11.592, 0.0], [0.0, 0.0, 31.422]], "sites_fractional": [["Ge", 0.0316, 0.0174, 0.4641], ["Ge", 0.2145, 0.2388, 0.4611], ["Ge", 0.9862, 0.4752, 0.4687], ["Ge", 0.2558, 0.7746, 0.462], ["Ge", 0.4686, 0.9732, 0.4678], ["Ge", 0.7675, 0.2801, 0.4618], ["Ge", 0.5522, 0.5167, 0.4763], ["Ge", 0.7325, 0.7616, 0.4603], ["Ge", 0.1109, 0.3729, 0.4149], ["Sn", 0.3799, 0.1351, 0.4191], ["Ge", 0.1329, 0.8859, 0.4133], ["Sn", 0.3797, 0.6101, 0.427], ["Ge", 0.636, 0.3917, 0.4162], ["Sn", 0.8721, 0.119, 0.4188], ["Ge", 0.6062, 0.8773, 0.4158], ["Sn", 0.8872, 0.6347, 0.4204], ["Ge", 0.9957, 0.2487, 0.3684], ["Ge", 0.2555, 0.0059, 0.3683], ["Ge", 0.0094, 0.7599, 0.3696], ["Ge", 0.2463, 0.4946, 0.3726], ["Ge", 0.5108, 0.2627, 0.3711], ["Ge", 0.7399, 0.9935, 0.3706], ["Ge", 0.4933, 0.7431, 0.3711], ["Ge", 0.7567, 0.5089, 0.3693], ["Ge", 0.125, 0.125, 0.3243], ["Ge", 0.375, 0.375, 0.3243], ["Ge", 0.125, 0.625, 0.3243], ["Ge", 0.375, 0.875, 0.3243], ["Ge", 0.625, 0.125, 0.3243], ["Ge", 0.875, 0.375, 0.3243], ["Ge", 0.625, 0.625, 0.3243], ["Ge", 0.875, 0.875, 0.3243], ["Ge", 0.0041, 0.9959, 0.2797], ["Ge", 0.2459, 0.2541, 0.2797], ["Ge", 0.0041, 0.4959, 0.2797], ["Ge", 0.2459, 0.7541, 0.2797], ["Ge", 0.5041, 0.9959, 0.2797], ["Ge", 0.7459, 0.2541, 0.2797], ["Ge", 0.5041, 0.4959, 0.2797], ["Ge", 0.7459, 0.7541, 0.2797], ["Ge", 0.125, 0.375, 0.2321], ["Sn", 0.375, 0.125, 0.2321], ["Ge", 0.125, 0.875, 0.2321], ["Sn", 0.375, 0.625, 0.2321], ["Ge", 0.625, 0.375, 0.2321], ["Sn", 0.875, 0.125, 0.2321], ["Ge", 0.625, 0.875, 0.2321], ["Sn", 0.875, 0.625, 0.2321], ["Ge", 0.0041, 0.2541, 0.1845], ["Ge", 0.2459, 0.9959, 0.1845], ["Ge", 0.0041, 0.7541, 0.1845], ["Ge", 0.2459, 0.4959, 0.1845], ["Ge", 0.5041, 0.2541, 0.1845], ["Ge", 0.7459, 0.9959, 0.1845], ["Ge", 0.5041, 0.7541, 0.1845], ["Ge", 0.7459, 0.4959, 0.1845], ["Ge", 0.125, 0.125, 0.1399], ["Ge", 0.375, 0.375, 0.1399], ["Ge", 0.125, 0.625, 0.1399], ["Ge", 0.375, 0.875, 0.1399], ["Ge", 0.625, 0.125, 0.1399], ["Ge", 0.875, 0.375, 0.1399], ["Ge", 0.625, 0.625, 0.1399], ["Ge", 0.875, 0.875, 0.1399], ["Ge", 0.0048, 0.9952, 0.0909], ["Ge", 0.2505, 0.246, 0.0975], ["Ge", 0.006, 0.5, 0.094], ["Ge", 0.2464, 0.7494, 0.0904], ["Ge", 0.5053, 0.9952, 0.0936], ["Ge", 0.7499, 0.2491, 0.0959], ["Ge", 0.5056, 0.4999, 0.0925], ["Ge", 0.7516, 0.7468, 0.0934], ["Ge", 0.1326, 0.3692, 0.0529], ["Sn", 0.3675, 0.1172, 0.0456], ["Ge", 0.1266, 0.8722, 0.0403], ["Sn", 0.3716, 0.6146, 0.0385], ["Ge", 0.642, 0.3791, 0.0495], ["Sn", 0.8613, 0.1164, 0.0433], ["Ge", 0.6293, 0.869, 0.0479], ["Sn", 0.8824, 0.6247, 0.0407], ["Ge", 0.9977, 0.2637, 0.0078], ["Ge", 0.2755, 0.9663, 0.9916], ["Ge", 0.9817, 0.7785, 0.9895], ["Ge", 0.2799, 0.4315, 0.998], ["Ge", 0.5077, 0.2626, 0.0096], ["Ge", 0.7525, 0.9664, 0.9926], ["Ge", 0.5013, 0.7655, 0.9978], ["Ge", 0.7902, 0.456, 0.9939], ["O", 0.0434, 0.3311, 0.9012], ["Zr", 0.1771, 0.764, 0.8043], ["Zr", 0.5045, 0.7616, 0.7927], ["O", 0.6265, 0.6264, 0.776], ["Zr", 0.2614, 0.3698, 0.5644], ["Zr", 0.3927, 0.6744, 0.8835], ["Zr", 0.1247, 0.4772, 0.8725], ["O", 0.9715, 0.0909, 0.7413], ["O", 0.6473, 0.1744, 0.8423], ["O", 0.0653, 0.7812, 0.6812], ["O", 0.2202, 0.9303, 0.8341], ["O", 0.9657, 0.8675, 0.8495], ["Zr", 0.0743, 0.1821, 0.7024], ["O", 0.0275, 0.8595, 0.5873], ["O", 0.2631, 0.3234, 0.5031], ["O", 0.5536, 0.4636, 0.5286], ["Zr", 0.7379, 0.6678, 0.5506], ["O", 0.8304, 0.8846, 0.7448], ["Zr", 0.8766, 0.3574, 0.8954], ["O", 0.3824, 0.2309, 0.5712], ["O", 0.9486, 0.5286, 0.8837], ["Zr", 0.9421, 0.709, 0.8804], ["Zr", 0.4903, 0.2515, 0.6249], ["Zr", 0.1584, 0.8949, 0.6305], ["O", 0.8471, 0.2937, 0.5869], ["O", 0.2283, 0.3919, 0.9474], ["Zr", 0.9614, 0.4289, 0.5774], ["Zr", 0.5941, 0.8679, 0.8993], ["Zr", 0.1081, 0.4764, 0.7553], ["O", 0.8724, 0.8806, 0.9773], ["O", 0.3472, 0.7003, 0.8231], ["O", 0.9652, 0.3122, 0.742], ["O", 0.8794, 0.2988, 0.8351], ["O", 0.2979, 0.8431, 0.7577], ["O", 0.6854, 0.2542, 0.5074], ["O", 0.7129, 0.3389, 0.7765], ["Zr", 0.3066, 0.3024, 0.8096], ["O", 0.8419, 0.0432, 0.5888], ["O", 0.1049, 0.3306, 0.58], ["O", 0.1038, 0.6625, 0.8489], ["O", 0.3262, 0.5291, 0.56], ["O", 0.4223, 0.3684, 0.98], ["Zr", 0.6618, 0.5882, 0.8994], ["Zr", 0.3305, 0.3988, 0.6933], ["O", 0.4929, 0.5412, 0.9092], ["O", 0.1805, 0.6471, 0.7561], ["O", 0.881, 0.3688, 0.4842], ["O", 0.4003, 0.8767, 0.9856], ["O", 0.7683, 0.7237, 0.9001], ["Zr", 0.3008, 0.0177, 0.7773], ["O", 0.1699, 0.1377, 0.7912], ["O", 0.5577, 0.3131, 0.897], ["Zr", 0.8788, 0.4015, 0.6917], ["Zr", 0.3015, 0.7309, 0.7086], ["Zr", 0.9808, 0.9252, 0.716], ["O", 0.1462, 0.4138, 0.8142], ["O", 0.4455, 0.9166, 0.8201], ["O", 0.7876, 0.5004, 0.5585], ["O", 0.1693, 0.3328, 0.698], ["O", 0.9126, 0.706, 0.5486], ["Zr", 0.7938, 0.5424, 0.7908], ["Zr", 0.6059, 0.7685, 0.6362], ["O", 0.4682, 0.0367, 0.7491], ["Zr", 0.3425, 0.0124, 0.8825], ["O", 0.1334, 0.1215, 0.4843], ["Zr", 0.5973, 0.263, 0.7259], ["O", 0.0939, 0.1851, 0.9763], ["O", 0.3494, 0.1844, 0.9138], ["O", 0.7475, 0.4774, 0.9395], ["O", 0.0116, 0.5288, 0.7059], ["Zr", 0.3787, 0.058, 0.5649], ["O", 0.3758, 0.1238, 0.8258], ["O", 0.2646, 0.0774, 0.7156], ["O", 0.5732, 0.7382, 0.9478], ["O", 0.5203, 0.0302, 0.8875], ["O", 0.8171, 0.0132, 0.6767], ["O", 0.5748, 0.6722, 0.5776], ["O", 0.9103, 0.3653, 0.9766], ["O", 0.4959, 0.2654, 0.7801], ["O", 0.3133, 0.8748, 0.6704], ["O", 0.4867, 0.6331, 0.6517], ["O", 0.7376, 0.2962, 0.6845], ["O", 0.9574, 0.5181, 0.7858], ["O", 0.5198, 0.4275, 0.7081], ["O", 0.6259, 0.8843, 0.7726], ["O", 0.1884, 0.7303, 0.6134], ["Zr", 0.1739, 0.2101, 0.9206], ["O", 0.7457, 0.801, 0.5961], ["Zr", 0.0856, 0.6994, 0.5579], ["O", 0.6954, 0.699, 0.6797], ["O", 0.4534, 0.6889, 0.7338], ["O", 0.2971, 0.4072, 0.7573], ["Zr", 0.636, 0.1598, 0.9133], ["O", 0.4203, 0.2371, 0.6855], ["O", 0.2406, 0.9823, 0.5838], ["O", 0.7503, 0.8239, 0.5115], ["O", 0.8865, 0.0561, 0.815], ["O", 0.6571, 0.6364, 0.4865], ["O", 0.6475, 0.2034, 0.6015], ["O", 0.7931, 0.2188, 0.9157], ["Zr", 0.4676, 0.5397, 0.5947], ["O", 0.5599, 0.7137, 0.8577], ["Zr", 0.0823, 0.612, 0.6567], ["O", 0.276, 0.5483, 0.8932], ["O", 0.4288, 0.4004, 0.8397], ["Zr", 0.418, 0.0344, 0.6867], ["O", 0.6826, 0.9794, 0.9419], ["O", 0.5749, 0.4057, 0.6067], ["O", 0.2467, 0.3271, 0.8716], ["O", 0.0347, 0.5128, 0.5196], ["Zr", 0.6938, 0.3455, 0.5615], ["O", 0.4963, 0.0175, 0.5204], ["O", 0.5967, 0.12, 0.685], ["O", 0.6962, 0.1135, 0.7601], ["Zr", 0.6001, 0.5848, 0.7136], ["O", 0.3555, 0.8769, 0.4836], ["O", 0.1152, 0.1001, 0.8778], ["O", 0.9638, 0.9522, 0.5068], ["O", 0.0737, 0.0177, 0.6699], ["O", 0.8315, 0.703, 0.8172], ["O", 0.0686, 0.8904, 0.7717], ["O", 0.0814, 0.5576, 0.5955], ["Zr", 0.3914, 0.381, 0.9065], ["Zr", 0.5645, 0.0421, 0.8096], ["Zr", 0.6839, 0.9776, 0.715], ["Zr", 0.5938, 0.3354, 0.8296], ["O", 0.9503, 0.235, 0.6621], ["O", 0.4471, 0.0682, 0.6217], ["O", 0.243, 0.5677, 0.6813], ["O", 0.2424, 0.0024, 0.9387], ["O", 0.5573, 0.9015, 0.6758], ["O", 0.6857, 0.93, 0.8476], ["O", 0.5886, 0.1834, 0.9735], ["O", 0.9207, 0.4843, 0.6374], ["O", 0.017, 0.7332, 0.9378], ["O", 0.1724, 0.7374, 0.5059], ["O", 0.7666, 0.5128, 0.7251], ["O", 0.3612, 0.3942, 0.6268], ["Zr", 0.0588, 0.0268, 0.8257], ["Zr", 0.8762, 0.8999, 0.5588], ["Zr", 0.8184, 0.8776, 0.81], ["O", 0.7048, 0.4817, 0.8489], ["Zr", 0.8034, 0.1567, 0.6336], ["Zr", 0.8512, 0.2108, 0.7828], ["O", 0.4046, 0.8438, 0.9]]}, "structure_after_r2scan": {"lattice_angstrom": [[11.592, 0.0, 0.0], [0.0, 11.592, 0.0], [0.0, 0.0, 31.422]], "sites_fractional": [["Ge", 0.0238, 0.0134, 0.4644], ["Ge", 0.2071, 0.2337, 0.4602], ["Ge", 0.9853, 0.4745, 0.4711], ["Ge", 0.2498, 0.7734, 0.4636], ["Ge", 0.4641, 0.9693, 0.4663], ["Ge", 0.7674, 0.2818, 0.4603], ["Ge", 0.5444, 0.5128, 0.4737], ["Ge", 0.7237, 0.7581, 0.4609], ["Ge", 0.1074, 0.3726, 0.4156], ["Sn", 0.3768, 0.1349, 0.4199], ["Ge", 0.1295, 0.8836, 0.4144], ["Sn", 0.374, 0.6126, 0.427], ["Ge", 0.6364, 0.3923, 0.4155], ["Sn", 0.8696, 0.1187, 0.419], ["Ge", 0.603, 0.874, 0.4154], ["Sn", 0.8853, 0.6363, 0.4234], ["Ge", 0.9942, 0.2482, 0.3681], ["Ge", 0.2531, 0.0038, 0.3687], ["Ge", 0.008, 0.7578, 0.3696], ["Ge", 0.2446, 0.4924, 0.3721], ["Ge", 0.5101, 0.261, 0.3708], ["Ge", 0.7391, 0.9923, 0.3701], ["Ge", 0.4916, 0.7412, 0.3702], ["Ge", 0.7575, 0.51, 0.3693], ["Ge", 0.125, 0.125, 0.3243], ["Ge", 0.375, 0.375, 0.3243], ["Ge", 0.125, 0.625, 0.3243], ["Ge", 0.375, 0.875, 0.3243], ["Ge", 0.625, 0.125, 0.3243], ["Ge", 0.875, 0.375, 0.3243], ["Ge", 0.625, 0.625, 0.3243], ["Ge", 0.875, 0.875, 0.3243], ["Ge", 0.0041, 0.9959, 0.2797], ["Ge", 0.2459, 0.2541, 0.2797], ["Ge", 0.0041, 0.4959, 0.2797], ["Ge", 0.2459, 0.7541, 0.2797], ["Ge", 0.5041, 0.9959, 0.2797], ["Ge", 0.7459, 0.2541, 0.2797], ["Ge", 0.5041, 0.4959, 0.2797], ["Ge", 0.7459, 0.7541, 0.2797], ["Ge", 0.125, 0.375, 0.2321], ["Sn", 0.375, 0.125, 0.2321], ["Ge", 0.125, 0.875, 0.2321], ["Sn", 0.375, 0.625, 0.2321], ["Ge", 0.625, 0.375, 0.2321], ["Sn", 0.875, 0.125, 0.2321], ["Ge", 0.625, 0.875, 0.2321], ["Sn", 0.875, 0.625, 0.2321], ["Ge", 0.0041, 0.2541, 0.1845], ["Ge", 0.2459, 0.9959, 0.1845], ["Ge", 0.0041, 0.7541, 0.1845], ["Ge", 0.2459, 0.4959, 0.1845], ["Ge", 0.5041, 0.2541, 0.1845], ["Ge", 0.7459, 0.9959, 0.1845], ["Ge", 0.5041, 0.7541, 0.1845], ["Ge", 0.7459, 0.4959, 0.1845], ["Ge", 0.125, 0.125, 0.1399], ["Ge", 0.375, 0.375, 0.1399], ["Ge", 0.125, 0.625, 0.1399], ["Ge", 0.375, 0.875, 0.1399], ["Ge", 0.625, 0.125, 0.1399], ["Ge", 0.875, 0.375, 0.1399], ["Ge", 0.625, 0.625, 0.1399], ["Ge", 0.875, 0.875, 0.1399], ["Ge", 0.0031, 0.9967, 0.0914], ["Ge", 0.2496, 0.2462, 0.0972], ["Ge", 0.0067, 0.5003, 0.0943], ["Ge", 0.2456, 0.7489, 0.0904], ["Ge", 0.5045, 0.9959, 0.0942], ["Ge", 0.7479, 0.2501, 0.0963], ["Ge", 0.5039, 0.502, 0.0928], ["Ge", 0.7515, 0.747, 0.0939], ["Ge", 0.1284, 0.3666, 0.0528], ["Sn", 0.3699, 0.1198, 0.0452], ["Ge", 0.1272, 0.8762, 0.0417], ["Sn", 0.3695, 0.6149, 0.0371], ["Ge", 0.6386, 0.3804, 0.0508], ["Sn", 0.8592, 0.1185, 0.0433], ["Ge", 0.628, 0.8693, 0.0492], ["Sn", 0.8847, 0.6278, 0.0409], ["Ge", 0.9946, 0.2631, 0.007], ["Ge", 0.2735, 0.9708, 0.993], ["Ge", 0.9838, 0.7846, 0.9918], ["Ge", 0.2721, 0.4311, 0.9981], ["Ge", 0.5058, 0.267, 0.0099], ["Ge", 0.75, 0.9666, 0.9945], ["Ge", 0.4984, 0.7715, 0.9992], ["Ge", 0.7884, 0.4594, 0.9978], ["O", 0.0316, 0.3297, 0.8989], ["Zr", 0.1973, 0.7582, 0.8032], ["Zr", 0.5072, 0.7515, 0.7914], ["O", 0.6281, 0.599, 0.7849], ["Zr", 0.2464, 0.3563, 0.5648], ["Zr", 0.393, 0.6713, 0.886], ["Zr", 0.1236, 0.4761, 0.8725], ["O", 0.0178, 0.0626, 0.7456], ["O", 0.6519, 0.1829, 0.8428], ["O", 0.0678, 0.772, 0.6812], ["O", 0.2352, 0.9231, 0.8302], ["O", 0.9596, 0.8695, 0.8468], ["Zr", 0.0564, 0.169, 0.697], ["O", 0.0246, 0.843, 0.5874], ["O", 0.2462, 0.3191, 0.5035], ["O", 0.5384, 0.4563, 0.5254], ["Zr", 0.7306, 0.657, 0.5499], ["O", 0.8465, 0.8805, 0.7512], ["Zr", 0.8666, 0.3753, 0.8989], ["O", 0.3644, 0.2122, 0.5702], ["O", 0.9541, 0.5383, 0.8875], ["Zr", 0.9503, 0.7172, 0.8828], ["Zr", 0.478, 0.2427, 0.6212], ["Zr", 0.1613, 0.8803, 0.629], ["O", 0.8304, 0.2755, 0.584], ["O", 0.2181, 0.3903, 0.9482], ["Zr", 0.94, 0.4138, 0.5807], ["Zr", 0.5871, 0.8744, 0.9], ["Zr", 0.1135, 0.4968, 0.7581], ["O", 0.8727, 0.8848, 0.9805], ["O", 0.359, 0.6857, 0.8243], ["O", 0.9417, 0.2833, 0.7437], ["O", 0.8656, 0.3555, 0.8324], ["O", 0.3458, 0.8246, 0.757], ["O", 0.6794, 0.2524, 0.5043], ["O", 0.6901, 0.3484, 0.7786], ["Zr", 0.2973, 0.289, 0.8079], ["O", 0.8212, 0.0212, 0.5929], ["O", 0.092, 0.3281, 0.5845], ["O", 0.1119, 0.668, 0.8483], ["O", 0.3033, 0.5202, 0.5618], ["O", 0.4143, 0.3694, 0.9812], ["Zr", 0.6605, 0.5995, 0.9032], ["Zr", 0.3233, 0.3758, 0.6923], ["O", 0.4916, 0.5427, 0.9122], ["O", 0.1972, 0.6494, 0.7518], ["O", 0.883, 0.364, 0.4847], ["O", 0.4018, 0.8861, 0.9873], ["O", 0.7783, 0.7278, 0.904], ["Zr", 0.328, 0.0036, 0.7769], ["O", 0.199, 0.1395, 0.7896], ["O", 0.5453, 0.3079, 0.8978], ["Zr", 0.866, 0.3911, 0.6937], ["Zr", 0.3387, 0.7102, 0.7013], ["Zr", 0.9907, 0.9114, 0.7155], ["O", 0.1484, 0.4165, 0.8145], ["O", 0.4614, 0.91, 0.8203], ["O", 0.7788, 0.4887, 0.5555], ["O", 0.1853, 0.2743, 0.6852], ["O", 0.9048, 0.6999, 0.5442], ["Zr", 0.8042, 0.5211, 0.7998], ["Zr", 0.6046, 0.744, 0.6384], ["O", 0.4975, 0.0386, 0.748], ["Zr", 0.333, 0.0122, 0.8829], ["O", 0.1275, 0.1162, 0.4837], ["Zr", 0.5848, 0.2434, 0.7272], ["O", 0.0803, 0.182, 0.9729], ["O", 0.3389, 0.1862, 0.9162], ["O", 0.7456, 0.4853, 0.9441], ["O", 0.0298, 0.4899, 0.7006], ["Zr", 0.378, 0.0405, 0.5632], ["O", 0.3902, 0.1133, 0.8276], ["O", 0.2925, 0.0413, 0.7163], ["O", 0.5722, 0.7461, 0.9495], ["O", 0.5165, 0.0344, 0.89], ["O", 0.8351, 0.9949, 0.6823], ["O", 0.5718, 0.6532, 0.5796], ["O", 0.9069, 0.3697, 0.9783], ["O", 0.4812, 0.2642, 0.7817], ["O", 0.3219, 0.8586, 0.6669], ["O", 0.4446, 0.6516, 0.6462], ["O", 0.7069, 0.317, 0.6906], ["O", 0.9708, 0.5379, 0.7863], ["O", 0.4985, 0.4145, 0.7124], ["O", 0.6406, 0.8666, 0.7746], ["O", 0.1882, 0.711, 0.6125], ["Zr", 0.1624, 0.2044, 0.9169], ["O", 0.7434, 0.7805, 0.5979], ["Zr", 0.0758, 0.6799, 0.5576], ["O", 0.6752, 0.6373, 0.6753], ["O", 0.4817, 0.6673, 0.732], ["O", 0.2706, 0.3849, 0.7532], ["Zr", 0.6352, 0.1626, 0.914], ["O", 0.4357, 0.2177, 0.6838], ["O", 0.2415, 0.9605, 0.5814], ["O", 0.7387, 0.8185, 0.5128], ["O", 0.9093, 0.0915, 0.819], ["O", 0.6496, 0.6311, 0.4858], ["O", 0.632, 0.1953, 0.5984], ["O", 0.7909, 0.2294, 0.9136], ["Zr", 0.447, 0.5349, 0.5949], ["O", 0.5636, 0.7187, 0.8619], ["Zr", 0.0977, 0.6089, 0.659], ["O", 0.2743, 0.5453, 0.8945], ["O", 0.4163, 0.4008, 0.841], ["Zr", 0.4341, 0.0098, 0.6844], ["O", 0.6803, 0.9841, 0.9441], ["O", 0.5586, 0.3997, 0.604], ["O", 0.2375, 0.3222, 0.8716], ["O", 0.033, 0.5074, 0.5234], ["Zr", 0.6795, 0.3382, 0.5591], ["O", 0.4981, 0.014, 0.5185], ["O", 0.6299, 0.1029, 0.6814], ["O", 0.7028, 0.1124, 0.7634], ["Zr", 0.6144, 0.5417, 0.7242], ["O", 0.3495, 0.8769, 0.4852], ["O", 0.1422, 0.0883, 0.8711], ["O", 0.9555, 0.9527, 0.5086], ["O", 0.0781, 0.0067, 0.6668], ["O", 0.8261, 0.6884, 0.8235], ["O", 0.0902, 0.8732, 0.7712], ["O", 0.036, 0.5584, 0.6036], ["Zr", 0.3816, 0.3773, 0.907], ["Zr", 0.5728, 0.0438, 0.8126], ["Zr", 0.6975, 0.9687, 0.7196], ["Zr", 0.5789, 0.3426, 0.8316], ["O", 0.9203, 0.2214, 0.6627], ["O", 0.4476, 0.0529, 0.6204], ["O", 0.2554, 0.55, 0.6814], ["O", 0.2349, 0.0009, 0.9404], ["O", 0.5728, 0.8795, 0.6804], ["O", 0.6896, 0.9388, 0.8504], ["O", 0.5918, 0.1923, 0.9741], ["O", 0.8712, 0.4523, 0.6372], ["O", 0.0248, 0.744, 0.9403], ["O", 0.1651, 0.7319, 0.5071], ["O", 0.7898, 0.5121, 0.7341], ["O", 0.3518, 0.3808, 0.6253], ["Zr", 0.0688, 0.0254, 0.8143], ["Zr", 0.8723, 0.8859, 0.5588], ["Zr", 0.8092, 0.8548, 0.8129], ["O", 0.6975, 0.4795, 0.8584], ["Zr", 0.7803, 0.1381, 0.634], ["Zr", 0.8366, 0.2248, 0.7908], ["O", 0.3982, 0.8447, 0.9003]]}, "definitions": "The barrier for holes is the channel's valence edge less the insulator's, and that for electrons is the insulator's conduction edge less the channel's. By our own rule, the glass's valence edge passes over one filled level for every 20 anions, which in oxides usually puts it 0.2 to 0.7 eV under the highest, and with nitrogen can put it further. Its conduction edge passes over up to as many empty levels that are spread over fewer than ten atoms.", "notes_on_the_results": {"caveats": ["The channel has next to no gap in this calculation, and any that the real one has would lower the barrier for electrons."]}, "run_times": ["r²SCAN and HSE06 on the channel's crystal in our DFT code (8 atoms): 55 s on 16 vCPUs (Intel Xeon).", "melt, quench and vibrations of the glass with PET-MAD, 6 runs (99 atoms): 888 to 1,535 s each on 4 vCPUs (AMD EPYC, Intel Xeon).", "r²SCAN relaxation of the glass in our DFT code, 6 runs (99 atoms): 70 to 394 s each on 16 vCPUs (AMD EPYC, Intel Xeon).", "levels of the glass in our DFT code, once with HSE06 and twice with dielectric-dependent PBE0, 6 runs (99 atoms): 195 to 486 s each on 16 vCPUs (AMD EPYC, Intel Xeon).", "melt and quench of the insulator on the channel with PET-MAD, 10 runs (233 atoms): 625 to 1,670 s each on 16 vCPUs (AMD EPYC, Intel Xeon).", "r²SCAN relaxation of the stack in our DFT code, 10 runs (233 atoms): 203 to 635 s each on 16 vCPUs (AMD EPYC, Intel Xeon)."]}